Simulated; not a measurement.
{"formula": "Bi2MnPdO6", "space_group": "R3", "property": "piezoelectric response", "method": {"name": "r²SCAN+U (U = 1.7 eV on Mn), from the Berry phases and stresses of strained cells, the Born charges and the vibrations at Γ, at 0 K, with those charges from Berry phases, and with the electronic permittivity in HSE06, in its magnetic order and averaged over that order's domains", "program": "dft", "known_error": "In our tests of r²SCAN on three crystals like wurtzite, d₃₃ was 2 to 20% from the measured one, and a soft crystal's coefficients, or those whose electrons' and atoms' parts largely cancel, can be much further off; none of those tests was on a magnet."}, "notes": ["Perturbation theory here doesn't take r²SCAN with spin, so the electronic permittivity, on which k² and g rest in part, is HSE06's. In our tests HSE06's electronic permittivity was 5% below the measured one in MnO, and 7 to 25% below PBEsol+U's in four oxides.", "The coefficients are the independent ones of one structural domain, in Voigt's notation, with x along a and y in the plane of a and b. e is for a held strain, and d for a free crystal. Both change sign in the inverted crystal.", "The values leave out spin–orbit coupling.", "The remaining notes are on the crystal's structure and ground state.", "In our tests on oxides, the gap in r²SCAN with a U missed measured ones by 0.5 eV on average, and was about as often too wide as too narrow.", "r²SCAN+U can choose the wrong magnetic order, or give one to a crystal that really has none."], "values": {"largest_longitudinal_e_C_per_m2": 3.25, "largest_longitudinal_d_pC_per_N": 30.4, "largest_shear_d_pC_per_N": 55.6, "size_of_hydrostatic_d_pC_per_N": 21.2, "largest_longitudinal_g_mV_m_per_N": 65.3, "largest_thickness_coupling_k2_percent": 16.9, "largest_shear_thickness_coupling_k2_percent": 14.6, "largest_clamped_film_e31f_C_per_m2": 2.48, "largest_harvesting_figure_GPa": 12.7, "e_C_per_m2": {"e11": -0.44, "e14": 0.01, "e15": 1.72, "e22": 1.28, "e31": 1.81, "e33": 2.51}, "d_pC_per_N": {"d11": -8.2, "d14": -2.2, "d15": 37.0, "d22": 19.1, "d31": 2.1, "d33": 17.0}, "elastic_constants_GPa": {"C11": 196, "C12": 121, "C13": 67.1, "C33": 131, "C44": 52.9, "C14": 4.1, "C15": 5.1}}, "structure": {"cell": {"a": 5.662, "c": 13.944}, "sites": [["Bi", "3a", 0, 0, 0], ["Bi", "3a", 0, 0, 0.496], ["Mn", "3a", 0, 0, 0.2206], ["Pd", "3a", 0, 0, 0.7131], ["O", "9b", 0.0994, 0.3532, 0.7863], ["O", "9b", 0.1031, 0.7436, 0.2876]], "relaxed_in": "r²SCAN+U (U = 1.7 eV on Mn)", "starting_structure": "a calculated one from the Alexandria database"}, "ground_state": {"method": "r²SCAN+U", "program": "dft", "energy_above_hull_meV_per_atom": 108, "magnetic_order": "antiferromagnetic"}, "notes_on_the_results": {"notes": ["The longitudinal e is largest in size along (x, y, z) = (0.09, 0.77, 0.63), at +3.25 C/m². Of that, −0.08 comes from the electrons with the atoms held, and +3.33 from the atoms' shifts.", "A plate's most nearly longitudinal thickness vibration has a coupling k² of up to 16.9%, with the plate's normal along (x, y, z) = (0.07, 0.49, 0.87). Along it, the static permittivity with the cell held is 32.4, and the stiffness against stretching is 148 GPa. A shear thickness vibration's k² is up to 14.6%, with the normal along (x, y, z) = (0.96, 0.20, 0.19). Its motion is along (x, y, z) = (−0.17, −0.17, 0.97), with an e of 1.87 C/m² in size and a stiffness at zero field of 49.5 GPa. The static permittivity along that normal is 46.7.", "In a film that its substrate holds in the plane, the transverse coefficient e₃₁,f, which is the charge on its faces for a stretch in the plane, is up to 2.48 C/m² in size, with the film's normal along (x, y, z) = (0.13, 0.99, 0.00). With that normal, e₃₁,f is −2.48 C/m² for a stretch along (x, y, z) = (0.99, −0.13, −0.01), against −0.53 for one across that. Of the −2.48, −0.28 comes from the electrons with the atoms held, and −2.20 from the atoms' shifts. The harvesting figure e₃₁,f²/ε is up to 12.7 GPa, with the normal along (x, y, z) = (0.13, 0.99, 0.00), where the film's relative permittivity is 55.1.", "In size, the largest longitudinal d is 30.4 pC/N, along (x, y, z) = (0.12, 0.88, 0.46). The largest voltage coefficient g of a plate with electrodes on its faces, which is d over the free crystal's permittivity, both along its normal, is 65.3 mV m/N, along (x, y, z) = (0.10, 0.74, 0.67). The largest shear coefficient of any cut is 55.6 pC/N in size, with the field along (x, y, z) = (0.61, 0.79, 0.00), and the shear in a plane that contains the field. The hydrostatic coefficient, which is the polarisation that an equal pressure on all sides gives, is 21.2 pC/N in size. For a field along the polar axis, in whichever sense gives the larger result, the least of the three principal strain coefficients is 1.9 pC/N, so the crystal swells in every direction.", "For comparison, the crystal was relaxed again and calculated wholly in PBEsol, with a U of 3.9 eV on Mn. Its volume there is 0.7% smaller. Its gap on the k-mesh is then 0.77 eV. That gives a largest longitudinal e of 2.59 C/m² and d of 21.9 pC/N. That relaxation, and any run in PBEsol with phonons or Berry phases, count in this record's times, but not in its values."]}, "run_times": {"this_property": ["r²SCAN+U finite-difference Γ-point phonons with their ground state (20 atoms, 168 k-points, spin-polarised): 60 min on 16 vCPUs (Intel Xeon).", "r²SCAN+U single point with Berry-phase polarisation, 74 runs (20 atoms, spin-polarised): from 31 s (196 k-points) to 2.5 min (320 k-points) on 16 vCPUs, summing to 1.8 h.", "HSE06 single point (20 atoms, 32 k-points, spin-polarised): 2.1 min on 16 vCPUs (Intel Xeon).", "HSE06 DFPT permittivity and Born charges with their ground state (20 atoms, 32 k-points, further k-points of its own for the field's response, spin-polarised): 19 min on 32 vCPUs (AMD EPYC).", "PBEsol+U single point (20 atoms, 32 k-points, spin-polarised): 31 s on 4 vCPUs (Intel Xeon).", "PBEsol+U single point, 2 runs (20 atoms, spin-polarised): 26 s (168 k-points) and 47 s (192 k-points) on 16 vCPUs (Intel Xeon).", "PBEsol+U relaxation (20 atoms, 75 k-points, spin-polarised, 6 steps): 39 s on 16 vCPUs (Intel Xeon).", "PBEsol+U single point with band energies, 2 runs (20 atoms, 168 k-points, spin-polarised): 22 s (bands at 65 k-points) and 2.0 min (bands at 286 k-points) on 16 vCPUs.", "PBEsol+U DFPT Γ-point phonons, permittivity and Born charges with their ground state (20 atoms, 168 k-points, further k-points of its own for the field's response, spin-polarised): 14 min on 16 vCPUs (Intel Xeon).", "PBEsol+U single point with Berry-phase polarisation, 13 runs (20 atoms, 320 k-points, spin-polarised): 25 s to 1.8 min each on 16 vCPUs, summing to 13 min.", "Together these used 63 vCPU-hours."]}}